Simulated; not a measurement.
{"subject": "Segregation of Nb in place of Rh to the Σ3 (112)[1-10] symmetric tilt boundary of RhAl (CsCl type)", "series": ["Guests in place of Rh at the Σ3 (112)[1-10] symmetric tilt boundary of RhAl (CsCl type), in which the guest changes", "Nb in place of Rh at the grain boundaries of RhAl (CsCl type), in which the boundary changes"], "method": "Plane-wave PAW r²SCAN, at a cutoff of 450 eV, with no spin–orbit coupling, zero-point energy or entropy. The periodic cell has 192 sites and one guest for every 0.87 nm² of the boundary, 9.9 Å from its images. Its size is fixed, and its second boundary, whose atoms are held, is 14.8 Å away. The learned potential PET-MAD proposed forms at the boundary from 30 starts. r²SCAN relaxed 3 of those forms, mostly the likeliest to be lowest. The perfect crystal, in a cell of 128 sites, was searched likewise. Throughout, the perfect crystal included, the guest replaces one Rh atom. It may prefer another sort of site, which isn't compared here. A guest beside a vacancy wasn't tried, and a large one may lie lower there. Relaxations ran to 0.015 eV/Å, looser than the program's default, on 4 k-points with a Gaussian smearing of 0.25 eV. Each energy is a single point on 22 k-points, at a smearing of 0.15 eV, with a search for lower electronic states, extrapolated to no smearing. In those the program solves a few k-points and interpolates to the rest, which isn't its default, and the search's trials take a coarser mesh. The other cells' meshes are about as dense. The other methods are such single points on r²SCAN's lowest structures, scaled to their own volume of RhAl: PBEsol (360 eV, lengths × 0.9977) and RPBE (360 eV, lengths × 1.0142). Neighbours are an element's atoms up to 1.25 times as far as its nearest. A segregation energy is a form's energy less that of the guest's lowest form in the perfect crystal, so a negative one means that the boundary binds it. Whether the guest would dissolve or precipitate isn't tested.", "known_errors": "In our tests on 6 cases in conducting compounds, twice the area moved the lowest segregation energy by 0.03 eV on average (3% of the mean size, and at most 0.05 eV), and the change in the work of separation by 0.02 eV on average (2% of the mean size, and at most 0.03 eV). Harder searches on other potentials found a form over 0.05 eV lower, in the bulk or at the boundary, in 1 of 20 random cases, and on the faces in 1 of 20. The wider cells were of NiAl, RuAl and TiN, the searches were in those, ZrN and TaN, and neither had a silicide or an antisite.", "lab_check": "Too few measurements could be compared to pass or fail our segregation energies in conducting compounds. Against the only one, a loosely measured free energy in NiAl, r²SCAN bound the guest too strongly, by 438% of the measured size.", "clean_boundary": {"method": "r²SCAN", "crystal": "CsCl type", "sigma": 3, "disorientation_deg": 60.0, "energy_J_m2": 0.646, "excess_volume_A": 0.18, "work_of_separation_J_m2": 3.93, "roomiest_hole_radius_A": 1.9, "roomiest_hole_radius_in_the_bulk_A": 1.67, "repeat_in_coincidence_cells": 1, "found_by": "A search of 1,212 trials on interatomic potentials, ranked by the learned PET-MAD, varied the grains' slide, the boundary's number of atoms and its repeat, at the crystal's composition. r²SCAN relaxed the lowest candidates, and this is the lowest of those that ended soundly, or the simplest that ties with it."}, "in_the_perfect_crystal": [{"form": "in place of Rh", "r²SCAN": {"site_without_the_guest": {"neighbours": "8 Al at a mean 2.58 Å and 6 Rh at a mean 2.98 Å", "Voronoi_volume_A3": 13.2}, "guest_to_neighbours_A": {"Al": [2.65, 2.65, 2.65, 2.65, 2.65, 2.65, 2.65, 2.65], "Rh": [3.0, 3.0, 3.0, 3.0, 3.0, 3.0]}, "guest_Voronoi_volume_A3": 14.1, "largest_move_of_the_host_A": 0.07, "guest_Bader_charge_e": -0.4, "guest_Hirshfeld_moment_muB": 1.25}, "PBEsol": {"guest_Hirshfeld_moment_muB": 0.0}, "RPBE": {"guest_Hirshfeld_moment_muB": 0.68}}], "at_the_boundary": [{"form": "in place of Rh, on the plane (the roomiest site)", "such_places_per_nm2": 4.6, "r²SCAN": {"site_without_the_guest": {"neighbours": "8 Al at a mean 2.62 Å and 6 Rh at a mean 3.04 Å", "Voronoi_volume_A3": 14.0}, "guest_to_neighbours_A": {"Al": [2.6, 2.7, 2.7, 2.72, 2.76, 2.76, 2.76, 2.76], "Rh": [2.9, 2.9, 2.9, 2.9, 3.18, 3.18]}, "guest_Voronoi_volume_A3": 14.8, "largest_move_of_the_host_A": 0.21, "guest_Bader_charge_e": -0.08, "guest_Hirshfeld_moment_muB": 0.0, "segregation_energy_eV": -0.96}, "PBEsol": {"guest_Hirshfeld_moment_muB": 0.0}, "RPBE": {"guest_Hirshfeld_moment_muB": 0.0}}, {"form": "in place of Rh, 1.4 Å from the plane", "such_places_per_nm2": 9.2, "r²SCAN": {"site_without_the_guest": {"neighbours": "7 Al at a mean 2.58 Å and 6 Rh at a mean 2.95 Å", "Voronoi_volume_A3": 13.7}, "guest_to_neighbours_A": {"Rh": [2.58, 2.98, 2.98, 3.02, 3.02, 3.13], "Al": [2.68, 2.69, 2.7, 2.7, 2.72, 2.72, 2.73]}, "guest_Voronoi_volume_A3": 14.9, "largest_move_of_the_host_A": 0.19, "guest_Bader_charge_e": 0.05, "guest_Hirshfeld_moment_muB": 1.09, "segregation_energy_eV": -0.51}}, {"form": "in place of Rh, 2.5 Å from the plane (the tightest site)", "such_places_per_nm2": 9.2, "r²SCAN": {"site_without_the_guest": {"neighbours": "8 Al at a mean 2.58 Å and 6 Rh at a mean 2.98 Å", "Voronoi_volume_A3": 13.3}, "guest_to_neighbours_A": {"Al": [2.65, 2.66, 2.66, 2.66, 2.68, 2.68, 2.69, 2.7], "Rh": [2.92, 2.92, 3.03, 3.04, 3.04, 3.07]}, "guest_Voronoi_volume_A3": 14.4, "largest_move_of_the_host_A": 0.11, "guest_Bader_charge_e": -0.17, "guest_Hirshfeld_moment_muB": 1.32, "segregation_energy_eV": -0.06}}], "lowest_form": {"segregation_energy_eV": {"r²SCAN": -0.96, "PBEsol": -1.0, "RPBE": -0.91}, "agreement": "The methods agree on the sign. In r²SCAN, PBEsol and RPBE the boundary binds the guest. They span 0.09 eV, or 9% of the largest."}, "cohesion": {"method": "The cell is parted at the weakest cut that was found for the clean boundary (others may be as weak) by 13 Å of vacuum, with a dipole correction, and relaxed. The change in the work of separation is the guest's energy on the faces less that in its lowest form at the boundary (Rice and Wang's measure), so a positive one strengthens it and a negative one embrittles it. This is ideal brittle parting, with no plasticity, and it matters only as far as the guest gathers there. r²SCAN relaxed 3 of the potential's forms on the faces.", "lab_check": "Too few measurements could be compared to pass or fail our changes to cohesion in conducting compounds. r²SCAN had the right sign for 0 of 2 guests that mechanical tests find to strengthen NiAl's boundaries, or for 2 of 2 with the guest left where the cut finds it. No other compound was checked.", "with_the_guest_in_its_lowest_form_on_or_just_under_either_face": {"form": "in place of Rh, 0.7 Å beneath the outermost plane of a face that ends in Al and Rh, though open to the vacuum", "r²SCAN": {"site_without_the_guest": {"neighbours": "7 Al at a mean 2.56 Å and 5 Rh at a mean 2.97 Å", "Voronoi_volume_A3": 15.5}, "guest_off_that_site_A": 0.42, "guest_to_neighbours_A": {"Rh": [2.64, 2.65, 3.17, 3.18, 3.27], "Al": [2.67, 2.75, 2.77, 2.77, 2.83, 2.83, 2.91]}, "largest_move_of_the_host_A": 0.37, "guest_Bader_charge_e": 0.59, "guest_Hirshfeld_moment_muB": 0.0, "change_in_work_function_eV": 0.11, "segregation_energy_eV": -0.74}, "PBEsol": {"guest_Hirshfeld_moment_muB": 0.0}, "RPBE": {"guest_Hirshfeld_moment_muB": 0.0}, "change_in_work_of_separation_eV_per_guest": {"r²SCAN": 0.22, "PBEsol": 0.21, "RPBE": 0.33}, "at_this_coverage": {"r²SCAN": {"J_m2": 0.04, "percent_of_the_clean_work": 1.0}}, "agreement": "The methods agree on the sign. In r²SCAN, PBEsol and RPBE it raises the work of separation of the boundary. They span 0.12 eV, or 36% of the largest."}, "with_the_guest_left_where_that_cut_finds_it": {"form": "in place of Rh, 0.3 Å beyond the outermost plane of a face that ends in Al and Rh", "r²SCAN": {"site_without_the_guest": {"neighbours": "5 Al at a mean 2.50 Å and 3 Rh at a mean 2.93 Å"}, "guest_off_that_site_A": 0.38, "guest_to_neighbours_A": {"Al": [2.67, 2.74, 2.74, 2.74, 2.75], "Rh": [2.98, 2.98, 3.2]}, "largest_move_of_the_host_A": 0.16, "guest_Bader_charge_e": -0.02, "guest_Hirshfeld_moment_muB": 1.75, "change_in_work_function_eV": -0.24, "segregation_energy_eV": -0.6}, "PBEsol": {"guest_Hirshfeld_moment_muB": 0.68}, "RPBE": {"guest_Hirshfeld_moment_muB": 1.29}, "change_in_work_of_separation_eV_per_guest": {"r²SCAN": 0.36, "PBEsol": 0.57, "RPBE": 0.63}, "at_this_coverage": {"r²SCAN": {"J_m2": 0.07, "percent_of_the_clean_work": 1.7}}, "agreement": "The methods agree on the sign. In r²SCAN, PBEsol and RPBE it raises the work of this parting, which isn't the easiest. They span 0.27 eV, or 43% of the largest."}}, "structure": {"about": "The lowest form at the boundary, relaxed in r²SCAN, in Å, from the guest outwards. The boundary is normal to z.", "cell": [[8.425, 5.159, 0.0], [-8.425, 5.159, 0.0], [0.0, 0.0, 29.547]], "atoms": "Nb 0.00 0.00 0.00; Al 0.01 -2.60 0.00; Al 0.00 -0.65 -2.62; Al 0.00 -0.65 2.62; Al 0.01 2.72 0.00; Al -2.14 1.10 -1.35; Al -2.14 1.10 1.35; Al 2.14 1.10 -1.35; Al 2.14 1.10 1.35; Rh -2.06 -1.49 1.40; Rh -2.06 -1.49 -1.40; Rh 2.07 -1.49 1.40; Rh 2.07 -1.49 -1.40; Rh 0.00 1.94 -2.52; Rh 0.00 1.94 2.52; Rh 0.00 -3.25 2.53; Rh 0.00 -3.26 -2.53; Rh -4.24 0.21 0.00; Rh 4.25 0.21 0.00; Rh -2.11 0.23 -3.79; Rh -2.11 0.23 3.79; Rh 2.11 0.23 -3.79; Rh 2.11 0.23 3.79; Rh -2.12 3.67 -1.38; Rh -2.12 3.67 1.38; Rh 2.13 3.67 -1.38; Rh 2.12 3.67 1.38; Al -4.16 -2.36 0.00; Al 4.16 -2.36 0.00; Al -2.11 -2.36 3.74; Al -2.11 -2.36 -3.74; Al 2.11 -2.36 -3.74; Al 2.11 -2.36 3.74; Al -4.20 -0.64 2.48; Al -4.20 -0.64 -2.48; Al 4.20 -0.64 -2.48; Al 4.20 -0.64 2.48; Rh 0.00 -5.04 0.00; Al 0.00 1.10 -4.96; Al 0.00 1.10 4.96; Al -2.10 2.81 -3.73; Al -2.10 2.81 3.73; Al 2.11 2.81 3.73; Al 2.11 2.81 -3.73; Al 0.00 4.51 2.49; Al 0.00 4.51 -2.49; Rh 0.00 -1.50 -4.99; Rh 0.00 -1.50 4.99; Rh -4.21 1.93 -2.52; Rh -4.21 1.93 2.53; Rh 4.22 1.93 -2.52; Rh 4.22 1.93 2.52; Rh 0.00 3.67 -4.97; Rh 0.00 3.67 4.97; Al 0.00 -4.07 -4.96; Al 0.00 -4.07 4.96; Al -6.31 1.06 -1.35; Al -6.31 1.06 1.35; Al 6.31 1.06 -1.35; Al 6.31 1.06 1.35; Al -2.11 -0.63 -6.19; Al -2.11 -0.63 6.19; Al 2.11 -0.63 -6.19; Al 2.11 -0.63 6.19; Al -4.21 1.09 -4.95; Al -4.21 1.09 4.95; Al 4.22 1.09 -4.95; Al 4.22 1.09 4.95; Rh -4.21 -1.49 -4.97; Rh -4.21 -1.49 4.97; Rh 4.21 -1.49 4.97; Rh 4.21 -1.49 -4.97; Rh -2.11 1.96 -6.18; Rh 2.11 1.96 -6.18; Rh -2.11 1.96 6.18; Rh 2.11 1.96 6.18; Rh -2.11 -3.20 -6.19; Rh -2.11 -3.20 6.19; Rh 2.11 -3.20 -6.19; Rh 2.11 -3.20 6.19; Rh -6.31 0.23 -3.79; Rh -6.31 0.23 3.79; Rh 6.32 0.23 -3.79; Rh 6.32 0.23 3.79; Rh 0.00 0.24 -7.40; Rh 0.00 0.24 7.40; Al 0.00 -2.35 -7.41; Al 0.00 -2.35 7.41; Al 0.00 2.81 -7.40; Al 0.00 2.81 7.40; Rh 4.21 0.24 7.40; Rh 4.21 0.24 -7.40; Rh -4.21 0.24 -7.40; Rh -4.21 0.24 7.40; Al 4.21 -2.34 -7.39; Al 4.21 -2.34 7.39; Al -4.21 -2.34 -7.39; Al -4.21 -2.34 7.39; Al -6.32 -0.63 6.18; Al -6.32 -0.63 -6.18; Al 6.32 -0.63 -6.18; Al 6.32 -0.63 6.18; Rh 0.00 -4.93 -7.40; Rh 0.00 -4.93 7.40; Al 2.10 1.10 -8.60; Al 2.10 1.10 8.60; Al -2.11 1.10 -8.60; Al -2.11 1.10 8.60; Rh 2.11 -1.48 -8.61; Rh 2.11 -1.48 8.61; Rh -2.11 -1.48 -8.61; Rh -2.11 -1.48 8.61; Rh 2.11 3.67 8.60; Rh 2.11 3.67 -8.60; Rh -2.11 3.67 -8.60; Rh -2.11 3.67 8.60; Al 0.00 -0.62 -9.84; Al 0.00 -0.62 9.84; Rh 0.00 1.97 -9.83; Rh 0.00 1.97 9.83; Rh 0.00 -3.19 -9.83; Rh 0.00 -3.19 9.83; Al 4.21 -0.62 9.83; Al 4.21 -0.62 -9.83; Al -4.22 -0.62 9.83; Al -4.22 -0.62 -9.83; Al 6.32 1.10 8.61; Al 6.32 1.10 -8.61; Al -6.32 1.10 8.61; Al -6.32 1.10 -8.61; Al 0.00 4.54 -9.83; Al 0.00 4.54 9.83; Rh 4.21 1.97 9.82; Rh 4.21 1.97 -9.82; Rh -4.21 1.97 9.82; Rh -4.21 1.97 -9.82; Rh 2.10 0.25 -11.00; Rh 2.10 0.25 11.00; Rh -2.11 0.25 11.00; Rh -2.11 0.25 -11.00; Al 2.10 -2.33 -11.05; Al 2.10 -2.33 11.05; Al -2.11 -2.33 -11.05; Al -2.11 -2.33 11.05; Al 2.10 2.83 -11.05; Al 2.10 2.83 11.05; Al -2.11 2.83 -11.05; Al -2.11 2.83 11.05; Al 0.00 1.11 -12.29; Al 0.00 1.11 12.30; Rh 0.00 -1.45 -12.27; Rh 0.00 -1.45 12.27; Rh 6.31 0.24 -11.00; Rh 6.31 0.25 11.00; Rh -6.32 0.25 11.00; Rh -6.32 0.25 -11.00; Rh 0.00 3.71 -12.27; Rh 0.00 3.71 12.27; Al 0.00 -4.05 -12.30; Al 0.00 -4.05 12.30; Al 4.21 1.11 12.30; Al 4.21 1.11 -12.30; Al -4.22 1.11 -12.29; Al -4.22 1.11 12.29; Rh 4.21 -1.45 12.27; Rh 4.21 -1.45 -12.27; Rh -4.22 -1.45 12.27; Rh -4.22 -1.45 -12.27; Al 2.10 -0.58 13.43; Al 2.10 -0.58 -13.43; Al -2.11 -0.58 13.43; Al -2.11 -0.58 -13.43; Rh 2.10 1.98 -13.40; Rh 2.10 1.98 13.40; Rh -2.11 1.98 -13.40; Rh -2.11 1.98 13.40; Rh 2.10 -3.18 -13.40; Rh 2.10 -3.18 13.40; Rh -2.11 -3.18 -13.40; Rh -2.11 -3.18 13.40; Rh 0.00 0.28 -14.77; Al 6.31 -0.58 13.43; Al 6.31 -0.58 -13.43; Al -6.32 -0.58 13.43; Al -6.32 -0.58 -13.43; Al 0.00 -2.30 -14.77; Al -0.01 2.86 -14.77; Rh 4.21 0.28 -14.77; Rh -4.22 0.28 -14.77; Al 4.21 -2.30 -14.77; Al -4.22 -2.30 -14.77; Rh -0.01 -4.87 -14.77"}, "run_times": ["relaxations with the learned potential PET-MAD, which propose the guest's sites, 3 runs (128 to 192 atoms): 39 to 146 s each on 16 vCPUs (AMD EPYC, Intel Xeon).", "r²SCAN relaxation, 8 runs (128 to 192 atoms): 104 to 987 s each on 8 vCPUs (AMD EPYC, AMD EPYC 9755, Intel Xeon).", "r²SCAN single point, with a search for lower electronic states, in the DFT code, 6 runs (128 to 192 atoms): 27 to 90 s each on one H100.", "r²SCAN single point, with a search for lower electronic states, in the DFT code, 5 runs (128 to 192 atoms): 591 to 2,313 s each on 16 vCPUs (AMD EPYC, AMD EPYC 9755, Intel Xeon, Intel Xeon 6975P-C).", "PBEsol stresses of the perfect crystal, for its lattice, in the DFT code (2 atoms): 10 s on 16 vCPUs (AMD EPYC).", "PBEsol single point, with a search for lower electronic states, in the DFT code, 7 runs (128 to 192 atoms): 21 to 35 s each on one H100.", "RPBE stresses of the perfect crystal, for its lattice, in the DFT code (2 atoms): 8 s on 16 vCPUs (AMD EPYC).", "RPBE single point, with a search for lower electronic states, in the DFT code, 5 runs (128 to 192 atoms): 25 to 38 s each on one H100.", "RPBE single point, with a search for lower electronic states, in the DFT code, 2 runs (128 to 192 atoms): 17 to 28 s each on one H200.", "r²SCAN single point, with a search for lower electronic states, in the DFT code, 2 runs (192 atoms): 46 to 66 s each on one H200.", "r²SCAN relaxation, 6 runs (192 atoms): 15 to 26 s each on one H100.", "r²SCAN relaxation, 3 runs (192 atoms): 464 to 589 s each on 16 vCPUs (AMD EPYC 9755, Intel Xeon 6975P-C).", "r²SCAN single point, with a search for lower electronic states, in the DFT code, in which at least one calculation stopped for want of memory (192 atoms): 1,372 s on 16 vCPUs (AMD EPYC)."]}